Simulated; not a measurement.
{"formula": "MgTi2Ni3", "space_group": "P4/mmm", "property": "optical response and colour of a metal", "method": {"name": "r²SCAN", "program": "dft", "known_error": "In our tests on 21 metals, its reflectance near 633 nm missed the measured one by 4 percentage points in the median, but by 19 to 28 in copper, TiN and AuAl₂, and in an earlier test by 38 in VN."}, "notes": ["The spectrum is that of independent particles, without local fields or spin–orbit coupling. The free electrons' damping isn't calculated, but taken as 0.1 eV. The transitions between bands are smeared by 0.1 eV, and their lifetimes, which would smooth peaks and dips, are left out.", "A reflectance is a flat surface's at normal incidence, and the colour is that of its mirror reflection in daylight. They and ε are means over polarisations. The film is free-standing and has that mean ε, and the sunlight is AM1.5G. The sphere is far smaller than the wavelength, and a value for a range is a mean over photon energy. The dip is the lowest clear local minimum from 390 to 750 nm, and its place is only rough.", "These are the figures of the magnetic order that is given, and can change much with that order. The plasma energy and colour can be far off if the moments are false.", "The lowest plasmon is taken as the first energy at which ε₁ rises through zero with an ε₂ under 2, or under 5 if that zero is sharp. The strongest peak of energy loss can lie far higher. Over 8 eV ε₁ often grazes zero, so the plasmon can be many eV wide, and another zero could have counted. Its energy hasn't been tested against measurement."], "caution": "The crystal's structure or ground state is in some doubt; see the notes after the results.", "structure": {"cell": {"a": 3.011, "c": 9.154}, "sites": [["Mg", "1a", 0, 0, 0], ["Ti", "2g", 0, 0, 0.3354], ["Ni", "1d", 0.5, 0.5, 0.5], ["Ni", "2h", 0.5, 0.5, 0.1985]], "relaxed_in": "r²SCAN", "starting_structure": "a calculated one from the Alexandria database"}, "values": {"unscreened_plasma_energy_of_free_electrons_eV": 4.06, "least_unscreened_plasma_energy_over_polarisations_eV": 3.98, "polarisation_of_plasmon_and_onset": "none, as they are those of the mean ε", "lowest_plasmon_eV": 14.79, "interband_onset_eV": null, "reflectance_percent": {"450 nm": 48, "550 nm": 42, "633 nm": 41, "650 nm": 41}, "permittivity_at_633_nm": {"ε1": 4.7, "ε2": 12}, "dip_in_reflectance": {"wavelength_nm": 590, "reflectance_percent": 41}, "interband_ε2": {"0.5 eV": 73, "0.75 eV": 45, "1 eV": 24, "1.25 eV": 16, "1.5 eV": 14, "2 eV": 12, "3 eV": 19, "5 eV": 7.9}, "colour_CIELAB": {"L*": 71, "a*": 0, "b*": -6, "C*": 6}, "sunlight_absorbed_by_an_opaque_piece_percent": 45, "daylight_through_a_10_nm_film_percent": 31, "width_of_hyperbolic_range_eV": 0.0, "absorption_of_a_small_sphere_in_water_um2_per_um3": {"400 to 700 nm": 12, "700 to 1350 nm": 8.1}, "mean_interband_ε2_from_800_to_2500_nm": 30}, "ground_state": {"method": "r²SCAN", "program": "dft", "energy_above_hull_meV_per_atom": 37, "magnetic_order": "antiferromagnetic"}, "notes_on_the_results": {"notes": ["The free electrons' plasma energy is 4.06 eV (4.1 across c and 4.0 along c). The mean ε₁ first rises through zero at 1.66 eV, but with an ε₂ of 13 that is too damped to count as a plasmon. The lowest zero that is sharp, or has little loss, is the plasmon at 14.79 eV.", "Up to 8 eV, the mean ε₂ of the transitions between bands has a local peak of 23 at 3.2 eV. It is already over 1 at 0.3 eV, the lowest energy that is looked at, so no onset is given. A clear window, in which it stays under 1 just above the plasmon, is looked for only where the plasmon lies under 5 eV.", "At 633 nm, depending on the polarisation, it reflects 42% across c and 39% along c, a contrast of 3 points.", "Between 0.5 and 5 eV, a small sphere of it in water absorbs with its most prominent peak at 1.82 eV, where its cross-section for each volume is 13 μm² per μm³ and ε is 0.62 + 13i for the polarisation that absorbs most. By 5 eV that cross-section has risen further, to 58. The sphere's plasmon needs ε₁ near −3.5 and a small ε₂.", "From 1.41 eV to 1.78 eV, ε₁ is negative for one polarisation and positive for another, and that is the widest of several such stretches. But to count as hyperbolic it has to be larger in size than ε₂ in both, and no such range is 0.05 eV wide. Within that stretch it comes nearest at 1.58 eV, where ε is −3.4 + 15i across c and 2.7 + 11i along c.", "The remaining notes are on the crystal's structure and ground state.", "Only some starts reach its moments, and DFT often gives such a metal moments that the real one lacks, so this one's may not be real."]}, "run_times": {"this_property": ["r²SCAN single point with independent-particle optics (12 atoms, 512 k-points, 192 bands, k·p interpolation between the k-points, spin-polarised): 97 s on 16 vCPUs (AMD EPYC)."]}}